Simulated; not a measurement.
{"formula": "Y3SiO", "space_group": "Pnma", "property": "orbital make-up of the electronic states", "method": {"name": "r²SCAN, with Löwdin's projections of the states", "program": "our DFT code", "known_error": "In our tests on 61 crystals, our DFT code and VASP agreed within 0.05 eV on a centre and 1 point on a share nine times in ten, but another choice of orbitals often changes a share by 10 to 60% of itself, and typically moves a centre by 0.1 eV, or by 0.3 for an early metal's d and 0.7 for a metal's p."}, "notes": ["Our DFT code projects the states on free atoms' orbitals, made orthogonal by Löwdin's method, and our own script averages over energy, so counts and shares are approximate.", "A shell's centre is the mean energy of the middle 80% of its filled states, over all its element's atoms, and its marks are the means around their 10% and 90% points. Its count includes its share of the bonds, so a formally empty shell has one too.", "What a shell has below the lowest energy that is counted, as in the 2s bands of N, O and F, is left out, so its count can be short.", "Energies are from the Fermi level, and states are counted down to −12 eV. A shell may have gaps between its marks, so its centre is a mean and needn't be a level. Weight in a distant band can pull a mark far out, and the centre too.", "Densities of states are of both spins, and are converged to about 5%, except beside narrow peaks and in dips. Those at the Fermi level are averaged over about 0.1 eV, so beside a steep edge they take in its tail.", "The rest of the states lies in shells that aren't named, such as most elements' outer s, or in no orbital, as between the atoms. Most metals' empty p shells aren't projected on, so their neighbours' counts and shares take in part of that weight.", "The d shell of Y is wide enough to take in part of the neighbours' states, so its weight in the filled states and at the Fermi level can be too high.", "The remaining notes are on the crystal's structure and ground state.", "r²SCAN can give a metal moments that are too large, or that the real one lacks, and can choose the wrong order."], "caution": "The crystal's structure or ground state is in some doubt; see the notes after the results.", "structure": {"cell": {"a": 7.272, "b": 9.158, "c": 6.255}, "sites": [["Y", "4c", 0.0279, 0.25, 0.1126], ["Y", "8d", 0.1861, 0.0511, 0.671], ["Si", "4c", 0.389, 0.25, 0.9434], ["O", "4a", 0, 0, 0]], "relaxed_in": "r²SCAN", "starting_structure": "a calculated one from the Open Quantum Materials Database"}, "values": {"filled_shells": {"Y 4d": {"electrons_per_atom": 1.9, "centre_eV": -2.29, "lower_mark_eV": -6.4, "upper_mark_eV": -0.4}, "Si 3p": {"electrons_per_atom": 3.2, "centre_eV": -2.36, "lower_mark_eV": -3.4, "upper_mark_eV": -1.4}, "O 2p": {"electrons_per_atom": 4.9, "centre_eV": -5.6, "lower_mark_eV": -6.1, "upper_mark_eV": -4.8}}, "states_at_the_fermi_level_per_eV_per_atom": 0.29, "mean_states_per_eV_per_atom_in_ranges_from_the_fermi_level": {"−1.5 to 0 eV": 0.4, "−0.3 to 0 eV": 0.3, "0 to 0.3 eV": 0.66, "0 to 1.5 eV": 0.58}, "shares_at_the_fermi_level_percent": {"Y 4d": 82, "Si 3p": 7, "O 2p": 2, "the rest": 10}, "states_at_the_fermi_level_per_eV_per_atom_of_its_element": {"Y 4d": 0.4, "Si 3p": 0.1, "O 2p": 0.028}}, "ground_state": {"method": "r²SCAN", "program": "our DFT code", "energy_above_hull_meV_per_atom": 76, "magnetic_order": "ferromagnetic", "kind_of_order_is_decided_in_this_method": false}, "notes_on_the_results": {"notes": ["Within 1.5 eV of the Fermi level the density of states, per eV and atom and averaged over about 0.1 eV, is highest (0.87) at −0.60 eV. It stays above half of that from −0.93 to −0.28 eV. Within 1.5 eV of the Fermi level it is lowest (0.006) at −1.40 eV.", "The remaining notes are on the crystal's structure and ground state.", "The magnetic order is undecided, since a rougher run with opposed spins, which are slight within the atomic spheres, ended near or below parallel spins and wasn't followed up."]}, "run_times": {"this_property": ["Our DFT code, r²SCAN single point with density of states (20 atoms, 120 k-points, 693-point k-mesh for the density of states, spin-polarised): 2.2 min on 16 vCPUs (AMD EPYC)."]}}